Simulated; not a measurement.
{"material": "P6/mmm HfB₂(10-11) on I4/mcm Hf₂Si(001)", "family": "joints between two conductors", "design": {"substrate": "Hf2Si", "film": "HfB2", "fit": 1}, "method": "One abrupt interface between two stoichiometric slabs in vacuum, at 0 K, with the film strained to the substrate. Indices are on the axes of each space group's standard setting. Each crystal was relaxed beforehand in r²SCAN+rVV10 in VASP. The learned potential PET-MAD ranked its faces and endings, and with D3 chose the arrangement, and but for magnetic metals and some other magnets set the film's thinning and inner displacements and each slab's far face, which DFT holds as they are. r²SCAN+rVV10 in our DFT code (PAW, 480 eV, dipole correction) relaxed up to 6 Å on each side of the interface, and the same atoms of each slab alone, for up to three pairs of endings. The values are those of the pair with the highest work of separation less the cost of its two cuts, which is the potential's less what the bare slabs gain in DFT.", "check_against_measurements": {"summary": "The works were compared with published values for 30 pairs. The 6 pairs of solid elements, whose values rest on estimated surface energies, were 0.27 J/m² off (root mean square), but the 24 of a metal on a carbide, nitride or boride, mostly measured as liquid drops and then raised by 28% (the median by which the solid metals' calculated surface energies exceed their liquids' measured surface tensions), were 1.3 J/m² too high on average, and their differences hardly beat predicting none (1.15 against 1.26 J/m²). The work functions of 41 faces, nearly all of elements, were 0.31 eV off, and 0.11 eV too low on average. Works between other compounds, and the distance, are unchecked. About a fifth of the library was added after this comparison: most of its magnets, ordered alloys and semimetals, every crystal of over 24 atoms, and those with Pr, Nd or a noble gas.", "properties": {"work of separation": {"bar": "missed, with an error in a change of 1.18 J/m², against a bar of 0.45 and 1.44 for predicting no change", "least_change_taken_as_resolved": "1.45 J/m²"}, "contact potential": {"bar": "missed, with an error in a change of 0.41 eV, against a bar of 0.30 and 0.82 for predicting no change", "least_change_taken_as_resolved": "0.45 eV"}}}, "warnings": ["Nothing tests how far the two crystals would react in time, or whether this interface could be grown. Other faces, endings or oxygen contents can give very different values."], "substrate": {"formula": "Hf2Si", "space_group": "I4/mcm", "lattice_lengths_A": [6.538, 6.538, 5.157], "face": "(001)", "cells_in_the_ending": 1, "outer_planes_before_relaxing": "Hf₄, Si₂ at 1.3 Å, Hf₄ at 2.6 Å", "on_the_relaxed_bare_face": "each element's outermost atom lies at a depth of 0.0 Å for Hf and 1.2 Å for Si", "bare_work_function_eV": 4.35}, "film": {"formula": "HfB2", "space_group": "P6/mmm", "lattice_lengths_A": [3.133, 3.133, 3.475], "face": "(10-11)", "cells_in_the_ending": 1, "outer_planes_before_relaxing": "B, Hf at 0.4 Å, B at 0.7 Å, B at 2.1 Å", "on_the_relaxed_bare_face": "each element's outermost atom lies at a depth of 0.0 Å for B and 0.3 Å for Hf", "note": "The lattice lengths are the unstrained crystal's, and the bare levels the strained film's.", "bare_work_function_eV": 4.41}, "fit": "3 cells of HfB₂(10-11) on 1 of Hf₂Si(001), with [01-1-1] along [100], in 42.7 Å² and 84 atoms; the film is strained by +4.9% and −1.6% in the plane and +0.0% along its normal", "values": {"work_of_separation_J_per_m2": 4.43, "shortest_distance_across_A": 2.46, "contact_potential_eV": 0.06}, "standard_errors": {}, "definitions": {"work_of_separation_J_per_m2": "The energy to part the interface into two relaxed slabs, with the film still strained.", "shortest_distance_across_A": "The shortest distance between an atom of the substrate and one of the film.", "contact_potential_eV": "The film's work function less the substrate's, on the bare faces that join."}, "search": ["the learned potential PET-MAD, with D3's dispersion, relaxed 30 placings of 3 pairs of endings, and has a work of separation of 5.02 J/m² for this one", "Hf₂Si ends, before relaxing and in one cell of its face, in Hf₄, Si₂ at 1.3 Å, Hf₄ at 2.6 Å", "HfB₂ ends, before relaxing and in one cell of its face, in B, Hf at 0.4 Å, B at 0.7 Å, B at 2.1 Å"], "other_endings": ["in the same DFT with Hf₂Si ending in Si, Hf₄ at 1.3 Å, Si₂ at 2.6 Å (the cut goes through a plane of Si₂, and leaves it partly filled, with Si), which ranks 0.54 J/m² behind: contact potential −0.02 eV and work of separation 3.86 J/m², with a bare work function of 4.43 eV for Hf₂Si and B–Si nearest across (its joined cell's furthest atom, of Si, moved 0.65 Å)", "in the same DFT with Hf₂Si ending in Si₂, Hf₄ at 1.3 Å, Si₂ at 2.6 Å, which ranks 0.82 J/m² behind: contact potential −0.43 eV and work of separation 3.61 J/m², with a bare work function of 4.84 eV for Hf₂Si and B–Si nearest across (its joined cell's furthest atom, of Hf, moved 0.59 Å)"], "bonding": "shortest distance across 2.46 Å (B–Hf, the film's atom first); contacts within 1.17 times their covalent radii and 0.7 Å of both atoms' shortest: B–Hf 23.4 per nm² at 2.46–3.00 Å, Hf–Hf 7.0 per nm² at 2.76–2.96 Å", "structure": {"cell_A": [[6.538, 0.0, 0.0], [0.0, 6.538, 0.0], [0.0, 0.0, 38.4]], "symbols": "Si Si Hf Hf Hf Hf Si Si Hf Hf Hf Hf Si Si Hf Hf Hf Hf Si Si Hf Hf Hf Hf Si Si Hf Hf Hf Hf B Hf B B Hf B B Hf B B Hf B B Hf B B Hf B B Hf B B Hf B B Hf B B Hf B B Hf B B Hf B B Hf B B Hf B B Hf B B Hf B B Hf B B Hf B", "substrate_atoms": 30, "positions_from_the_learned_potential_A": [[3.27, 3.27, 6.94], [6.54, 0.0, 6.94], [5.45, 2.18, 8.09], [1.09, 4.37, 8.08], [4.36, 5.44, 8.08], [2.17, 1.09, 8.08], [0.0, 6.54, 9.39], [3.27, 3.27, 9.39], [2.25, 5.52, 10.67], [4.29, 1.02, 10.66], [1.02, 2.25, 10.66], [5.52, 4.29, 10.66], [3.27, 3.27, 11.98], [0.0, 0.0, 11.98], [5.52, 2.25, 13.26], [1.02, 4.29, 13.26], [4.29, 5.52, 13.26], [2.25, 1.02, 13.26], [0.0, 0.0, 14.56], [3.27, 3.27, 14.56], [2.25, 5.52, 15.84], [4.29, 1.02, 15.84], [1.01, 2.25, 15.83], [5.52, 4.28, 15.81], [3.29, 3.29, 17.16], [6.52, 6.52, 17.16], [5.48, 2.19, 18.43], [1.07, 4.33, 18.43], [4.28, 5.53, 18.27], [2.26, 1.01, 18.31], [4.03, 1.42, 31.46], [6.49, 1.14, 31.22], [4.65, 2.97, 31.0], [3.8, 3.82, 29.47], [4.13, 1.31, 29.09], [0.11, 0.97, 28.78], [5.84, 1.79, 27.33], [3.99, 3.63, 26.98], [4.35, 1.1, 26.64], [3.52, 1.92, 25.21], [6.04, 1.58, 24.86], [4.21, 3.41, 24.5], [5.58, 6.4, 23.08], [3.74, 1.68, 22.72], [6.24, 1.36, 22.41], [5.4, 2.18, 20.92], [5.86, 6.24, 20.64], [3.96, 1.44, 20.22], [6.2, 3.6, 31.46], [2.13, 3.32, 31.22], [0.29, 5.15, 31.0], [5.98, 6.0, 29.47], [6.31, 3.49, 29.09], [2.29, 3.15, 28.78], [1.48, 3.97, 27.33], [6.17, 5.81, 26.98], [6.53, 3.28, 26.64], [5.7, 4.1, 25.21], [1.69, 3.76, 24.86], [6.39, 5.59, 24.5], [1.21, 2.06, 23.12], [5.92, 3.88, 22.72], [1.9, 3.56, 22.41], [1.08, 4.4, 20.92], [1.33, 1.93, 20.74], [6.08, 3.72, 20.26], [1.85, 5.78, 31.46], [4.31, 5.5, 31.22], [2.47, 0.79, 31.0], [1.62, 1.64, 29.47], [1.95, 5.67, 29.09], [4.47, 5.33, 28.78], [3.66, 6.14, 27.33], [1.81, 1.45, 26.98], [2.17, 5.46, 26.64], [1.34, 6.28, 25.21], [3.87, 5.94, 24.85], [2.03, 1.23, 24.51], [3.4, 4.22, 23.08], [1.58, 6.06, 22.72], [4.1, 5.7, 22.37], [3.3, 6.5, 20.85], [3.56, 3.94, 20.63], [1.83, 5.84, 20.22]], "relaxed_positions_A": [[3.27, 3.27, 6.94], [6.54, 0.0, 6.94], [5.45, 2.18, 8.09], [1.09, 4.37, 8.08], [4.36, 5.44, 8.08], [2.17, 1.09, 8.08], [0.0, 6.54, 9.39], [3.27, 3.27, 9.39], [2.25, 5.52, 10.67], [4.29, 1.02, 10.66], [1.02, 2.25, 10.66], [5.52, 4.29, 10.66], [3.27, 3.27, 11.98], [0.0, 0.0, 11.98], [5.52, 2.25, 13.26], [1.02, 4.29, 13.26], [4.29, 5.52, 13.26], [2.25, 1.02, 13.26], [-0.01, 0.0, 14.55], [3.27, 3.27, 14.55], [2.23, 5.52, 15.85], [4.29, 1.04, 15.85], [1.02, 2.25, 15.85], [5.52, 4.29, 15.82], [3.29, 3.3, 17.18], [6.51, 6.51, 17.18], [5.48, 2.2, 18.45], [1.07, 4.33, 18.45], [4.23, 5.57, 18.3], [2.26, 1.01, 18.32], [4.05, 1.39, 31.52], [6.51, 1.12, 31.28], [4.68, 2.95, 31.07], [3.83, 3.8, 29.53], [4.16, 1.28, 29.15], [0.14, 0.95, 28.85], [5.86, 1.76, 27.4], [4.02, 3.61, 27.05], [4.37, 1.07, 26.7], [3.55, 1.9, 25.27], [6.06, 1.56, 24.92], [4.23, 3.39, 24.57], [5.6, 6.38, 23.14], [3.76, 1.67, 22.76], [6.26, 1.35, 22.45], [5.43, 2.18, 20.96], [5.87, 6.23, 20.69], [3.97, 1.43, 20.26], [6.23, 3.57, 31.52], [2.15, 3.29, 31.28], [0.32, 5.13, 31.07], [6.01, 5.97, 29.53], [6.34, 3.46, 29.15], [2.32, 3.13, 28.85], [1.51, 3.94, 27.4], [6.2, 5.79, 27.05], [6.55, 3.25, 26.7], [5.72, 4.08, 25.27], [1.71, 3.74, 24.92], [6.41, 5.58, 24.57], [1.23, 2.03, 23.16], [5.93, 3.88, 22.76], [1.91, 3.54, 22.45], [1.09, 4.38, 20.96], [1.37, 1.9, 20.77], [6.11, 3.7, 20.29], [1.87, 5.75, 31.52], [4.33, 5.47, 31.28], [2.5, 0.77, 31.07], [1.65, 1.62, 29.53], [1.98, 5.64, 29.15], [4.5, 5.3, 28.85], [3.68, 6.12, 27.4], [1.84, 1.43, 27.05], [2.19, 5.43, 26.7], [1.37, 6.26, 25.27], [3.89, 5.92, 24.92], [2.05, 1.22, 24.58], [3.42, 4.2, 23.14], [1.6, 6.05, 22.76], [4.12, 5.68, 22.43], [3.33, 6.47, 20.91], [3.57, 3.94, 20.69], [1.84, 5.84, 20.26]], "largest_force_eV_per_A": 0.047}, "run_times": ["structure search with the learned potential PET-MAD and D3 (84 atoms): 224 s on 16 vCPUs (AMD EPYC).", "r²SCAN+rVV10 relaxation of a slab in our DFT code, 7 runs (30 to 84 atoms): 86 to 506 s each on 16 vCPUs (AMD EPYC, Intel Xeon).", "r²SCAN+rVV10 single point of a slab in our DFT code, 7 runs (30 to 84 atoms): 37 to 236 s each on 16 vCPUs (AMD EPYC, Intel Xeon)."]}